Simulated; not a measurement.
{"series": "MoI4* → MoI3* + I*, on the clean faces of conductors", "what_changes": "the face", "about": "These values are gathered from the members' own records, and the series may have further members that aren't given here. A pair of members is compared in the methods that have both. The methods disagree on it if two put it in opposite orders, each by more than any stated margin, and it's otherwise too close to tell if one is within that margin. Signs are counted likewise. A percentage is null where the mean size is within the margin. Agreement between methods doesn't show that they're right.", "quantities": [{"quantity": "the reaction's energy, in eV", "methods_and_checks": ["Plane-wave PAW DFT. rev-vdW-DF2 made the structures and vibrations, from starts that learned potentials proposed, and r²SCAN+rVV10, optB88-vdW and RPBE are single points on those structures. optB88-vdW is close kin to rev-vdW-DF2, so their agreement shows little, and RPBE has no dispersion, so it binds large fragments too weakly. A star marks what is adsorbed. Each fragment is alone in its cell on a clean face, where a film that grows is crowded and rough. Energies are electronic, with no zero-point energy unless they say so. Against 9 binding energies of H, O and small molecules on Ru, Rh and Ir, derived from measurements, the mean absolute error was 0.33 eV (29% of the mean size) in rev-vdW-DF2, 0.49 (43%) in r²SCAN+rVV10, 0.33 (29%) in optB88-vdW and 0.29 (25%) in RPBE. In rev-vdW-DF2, all of them were too strong. RPBE's error is mostly that of NH₃ and two alkanes, which it binds too weakly or not at all. In rev-vdW-DF2, 7 differences between them of over 0.2 eV (0.61 on average) were 25% off, and 100% had the right sign. So rev-vdW-DF2 missed our pass mark (0.2 eV and 25%, with differences under 50% off and 85% right in sign). Trends between faces are barely tested. No measured case had a halogen, a precursor or a large ligand, or was on Mo or a compound. In all 26 whole reactions that were checked against tabulated enthalpies (of metal halides, carbonyls and RuO₄), all four methods put the way from the gaseous precursor to the film too far uphill, by a mean 1.6 to 1.9 eV a molecule (47% to 57% of the mean size). Their spread doesn't show this error, and how it's shared among the steps is unknown."], "members": [{"member": "Mo(321)", "note": "MoI3* is 0.21 eV higher in rev-vdW-DF2 in the lowest pose found with no bond past the usual limit.", "rev-vdW-DF2": -2.15, "r²SCAN+rVV10": -2.35, "optB88-vdW": -2.15, "RPBE": -2.39}, {"member": "Mo₃Si(110)", "rev-vdW-DF2": -0.88, "r²SCAN+rVV10": -0.88, "optB88-vdW": -0.81, "RPBE": -0.79}, {"member": "Mo₅Si₃(110)", "rev-vdW-DF2": -2.36, "r²SCAN+rVV10": -2.5, "optB88-vdW": -2.23, "RPBE": -2.15}, {"member": "hexagonal MoSi₂(10-11)", "note": "MoI4* moves an atom of the slab by 1.04 Å, so it doesn't simply lie on the face as that was cut. MoI3* moves an atom of the slab by 1.04 Å, so it doesn't simply lie on the face as that was cut. I* moves an atom of the slab by 0.85 Å, so it doesn't simply lie on the face as that was cut.", "rev-vdW-DF2": -0.54, "r²SCAN+rVV10": -0.67, "optB88-vdW": -0.64, "RPBE": -0.59}, {"member": "tetragonal MoSi₂(110)", "rev-vdW-DF2": 0.32, "r²SCAN+rVV10": 0.51, "optB88-vdW": 0.26, "RPBE": 0.15}, {"member": "tetragonal MoSi₂(112)", "rev-vdW-DF2": -1.92, "r²SCAN+rVV10": -1.95, "optB88-vdW": -1.79, "RPBE": -2.13}], "agreement": {"margin": 0.05, "all methods but RPBE": {"on_each_member's_sign": {"agree": 6, "disagree": 0}, "on_each_pair's_order": {"agree": 15, "disagree": 0}}, "all methods": {"on_each_member's_sign": {"agree": 6, "disagree": 0}, "on_each_pair's_order": {"agree": 13, "disagree": 1, "too_close_to_tell": 1}}, "r²SCAN+rVV10 against rev-vdW-DF2": {"on_each_member's_sign": {"agree": 6, "disagree": 0}, "on_each_pair's_order": {"agree": 15, "disagree": 0}, "mean_difference": -0.0517, "mean_absolute_difference_as_percent_of_the_mean_size": 8.4, "mean_absolute_difference_in_changes_between_members_as_percent_of_their_mean_size": 12.8}, "optB88-vdW against rev-vdW-DF2": {"on_each_member's_sign": {"agree": 6, "disagree": 0}, "on_each_pair's_order": {"agree": 15, "disagree": 0}, "mean_difference": 0.0283, "mean_absolute_difference_as_percent_of_the_mean_size": 6.0, "mean_absolute_difference_in_changes_between_members_as_percent_of_their_mean_size": 9.3}, "RPBE against rev-vdW-DF2": {"on_each_member's_sign": {"agree": 6, "disagree": 0}, "on_each_pair's_order": {"agree": 13, "disagree": 1, "too_close_to_tell": 1}, "mean_difference": -0.0617, "mean_absolute_difference_as_percent_of_the_mean_size": 11.9, "mean_absolute_difference_in_changes_between_members_as_percent_of_their_mean_size": 17.0}}}, {"quantity": "the barrier, as the rise from the reactants to the highest of them, the top and the products, in eV", "methods_and_checks": ["Plane-wave PAW DFT. rev-vdW-DF2 made the structures and vibrations, from starts that learned potentials proposed, and r²SCAN+rVV10, optB88-vdW and RPBE are single points on those structures. optB88-vdW is close kin to rev-vdW-DF2, so their agreement shows little, and RPBE has no dispersion, so it binds large fragments too weakly. A star marks what is adsorbed. Each fragment is alone in its cell on a clean face, where a film that grows is crowded and rough. Energies are electronic, with no zero-point energy unless they say so. Against 15 barriers of small molecules on Ru, Rh, Ir and NiAl, derived from measurements (three are those of functionals that match molecular beams, one of them RPBE), the mean absolute error was 0.41 eV (46% of the mean size) in rev-vdW-DF2, 0.50 (55%) in r²SCAN+rVV10, 0.35 (39%) in optB88-vdW and 0.16 (18%) in RPBE. On average rev-vdW-DF2 put the 7 from the gas 0.56 eV (77%) too low, the 5 splittings on the surface 0.29 eV (31%) too low and the 3 recombinations 0.28 eV (22%) too high. In rev-vdW-DF2, 29 differences between them of over 0.2 eV (0.87 on average) were 58% off, and 86% had the right sign. So rev-vdW-DF2 missed our pass mark (0.2 eV and 25%, with differences under 50% off and 85% right in sign). RPBE met it. Trends between faces are barely tested. No measured case had a halogen, a precursor or a large ligand, or was on Mo or a silicide. In all 26 whole reactions that were checked against tabulated enthalpies (of metal halides, carbonyls and RuO₄), all four methods put the way from the gaseous precursor to the film too far uphill, by a mean 1.6 to 1.9 eV a molecule (47% to 57% of the mean size). Their spread doesn't show this error, and how it's shared among the steps is unknown."]}]}